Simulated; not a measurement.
{"material": "amorphous Fe₇₅B₂₀Zr₅", "nominal_atomic_percent": {"B": 20.0, "Fe": 75.0, "Zr": 5.0}, "how_its_cells_were_made": "The learned potential PET-OMat-S 1.0 cooled 4 melts of about 100 atoms (starting temperature 2400 to 2700 K) at 66 to 75 K/ps, with its pressure corrected to DFT's, to 45% of their starting temperature, and then to 300 K in a few ps. VASP, in r²SCAN at one k-point, with collinear spin from a ferromagnetic start, then relaxed each glass's atoms and volume at 0 K. So fast a quench leaves more disorder than a real glass has, and the composition may really crystallise or unmix.", "cell": "Number 2 of 4. One cell's values scatter about the glass's.", "atoms_in_the_cell": {"B": 20, "Fe": 75, "Zr": 5}, "structure": {"method": "A learned potential's quench, relaxed in r²SCAN by VASP.", "cubic_cell_side_angstrom": 10.356, "positions_angstrom": {"B": [[1.27, 0.93, 8.82], [4.22, 0.51, 0.63], [4.65, 8.54, 5.25], [10.22, 8.96, 6.08], [7.2, 8.04, 10.25], [4.84, 4.48, 10.01], [3.69, 7.57, 2.16], [1.54, 9.08, 5.43], [5.67, 3.28, 3.27], [8.55, 1.84, 9.42], [0.46, 5.28, 6.63], [7.32, 4.72, 1.17], [4.0, 2.46, 8.17], [0.57, 1.21, 2.02], [8.99, 2.95, 0.4], [6.6, 8.7, 3.22], [6.17, 6.25, 7.81], [7.11, 1.35, 0.08], [9.59, 7.81, 2.27], [9.21, 4.76, 6.71]], "Fe": [[7.95, 8.94, 1.61], [2.21, 0.13, 1.25], [3.61, 3.65, 6.46], [8.74, 1.27, 1.73], [5.59, 9.2, 7.06], [0.47, 7.78, 4.05], [6.36, 5.91, 9.98], [5.08, 1.52, 6.74], [10.24, 9.67, 1.67], [7.98, 3.11, 7.35], [6.86, 2.83, 1.6], [1.11, 7.29, 6.48], [2.12, 7.58, 9.04], [5.69, 7.91, 1.35], [5.67, 4.07, 7.93], [1.36, 5.59, 0.04], [9.15, 5.07, 0.16], [7.76, 6.57, 1.56], [3.81, 4.0, 3.81], [5.25, 7.04, 3.48], [0.31, 3.16, 6.03], [6.04, 3.43, 5.44], [2.86, 7.87, 4.32], [8.01, 5.38, 8.28], [10.2, 6.25, 8.43], [3.6, 8.76, 0.41], [9.72, 0.85, 7.9], [7.32, 2.0, 3.71], [0.01, 1.27, 0.0], [3.0, 4.0, 1.25], [0.95, 9.5, 9.84], [8.28, 7.0, 3.74], [0.5, 3.27, 1.29], [2.16, 5.43, 7.64], [7.24, 3.49, 9.75], [1.09, 4.02, 3.47], [6.48, 0.35, 2.03], [8.5, 9.96, 9.83], [4.68, 1.77, 4.34], [3.28, 10.3, 5.67], [9.02, 7.26, 6.15], [4.55, 2.13, 1.92], [6.79, 5.0, 3.59], [6.74, 7.9, 5.33], [9.88, 8.57, 8.18], [3.29, 8.08, 6.9], [8.07, 9.61, 6.83], [8.57, 3.66, 4.91], [5.1, 2.22, 9.95], [2.28, 2.16, 4.95], [9.97, 5.56, 4.73], [1.44, 9.69, 7.43], [2.03, 5.34, 5.17], [6.9, 1.03, 8.27], [2.5, 1.97, 10.21], [7.6, 7.76, 8.27], [0.42, 0.62, 5.69], [2.13, 1.94, 7.33], [3.73, 6.3, 0.47], [2.32, 2.1, 2.65], [1.61, 7.92, 1.71], [6.0, 9.88, 10.13], [5.18, 7.9, 9.08], [4.22, 5.91, 8.49], [3.09, 3.93, 9.14], [8.3, 1.41, 5.82], [5.31, 4.78, 1.7], [9.73, 7.56, 0.12], [7.29, 5.49, 6.04], [2.7, 5.91, 2.84], [6.14, 10.31, 4.99], [8.88, 4.03, 2.51], [10.07, 1.97, 3.77], [1.44, 10.24, 3.62], [0.07, 5.93, 2.22]], "Zr": [[3.7, 10.34, 8.62], [4.16, 9.81, 2.99], [0.14, 3.51, 8.73], [8.75, 9.73, 4.05], [4.64, 6.0, 5.8]]}}, "density": {"method": "The volume that VASP's r²SCAN gave after the learned potential's quench.", "known_error": "Against 31 measured amorphous metals it was 3% high on average, and its root-mean-square error in a change was 9%.", "g_per_cm3": 7.27}}